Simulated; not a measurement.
{"formula": "CuS", "space_group": "P6_3/mmc", "property": "surface energy and work function", "of": {"face": "(1 0 -1 0)", "termination": "Cu (out of Cu3S), with Cu2S (out of Cu3S) at 1.09 Å and 4 S at 2.18 Å beneath it as cut"}, "method": {"name": "r²SCAN on a slab", "program": "dft", "known_error": "In our r²SCAN tests, work functions were 0.2 eV too low on average and up to 0.7 (37 faces of 16 crystals), and five elements' mean surface energies within 21% of measurement; compounds' are untested."}, "notes": ["The surface stress is rough: in our test on one face of a metal, it went from 0.8 to 1.9 N/m with the mesh and the thickness.", "The cut isn't flat, but goes round some atoms.", "The cut breaks 9.7 Cu–S (2.18 to 2.29 Å) bonds per nm², for the two new faces together.", "The slab is bare and stoichiometric. A learned potential (PET-OMat) chose its cut and starting positions, from which r²SCAN relaxed it, with its middle held. A reconstruction may have been missed, and no other thickness was tried.", "The remaining notes are on the crystal's structure and ground state.", "A real form can lie above another if it is made at high pressure or temperature. DFT can also misrank two forms, as r²SCAN puts rutile above anatase, and hcp Co above bcc."], "caution": "Some of these results are doubtful; see the notes after them.", "structure": {"cell": {"a": 3.771, "c": 16.34}, "sites": [["Cu", "2c", "1/3", "2/3", 0.25], ["Cu", "4f", "1/3", "2/3", 0.6071], ["S", "2d", "1/3", "2/3", 0.75], ["S", "4e", 0, 0, 0.0643]], "relaxed_in": "r²SCAN", "starting_structure": "a measured one from the Crystallography Open Database", "slab": {"atoms": 96, "thickness_A": 13.1, "surface_cell": {"a": 3.77, "b": 32.68, "gamma": 90.0}}}, "values": {"surface_energy_J_per_m2": 0.48, "work_function_eV": 5.19, "tensile_surface_stress_averaged_over_directions_N_per_m": 0.2, "outer_atoms_move_out_from_slab_middle_A": {"Cu": -1.64}}, "ground_state": {"method": "r²SCAN", "program": "dft", "energy_above_hull_meV_per_atom": 8, "magnetic_order": "none"}, "notes_on_the_results": {"notes": ["Relaxing moves Cu atoms by up to 1.6 Å, so the values are of a face that has rearranged, and may no longer end as it was cut.", "The remaining notes are on the crystal's structure and ground state.", "The crystal lies 8 meV per atom above another structure of this formula, one from our own calculations in space group R-3m."]}, "run_times": {"this_property": ["The learned potential PET-OMat, first guess at the structure, which DFT may not use (12 atoms): 8 s on 4 vCPUs (AMD EPYC).", "The learned potential PET-OMat, screening and relaxations of candidate slabs, 4 runs (at most 112 atoms): from 52 s (1 face) to 7.2 min (14 faces) on 16 vCPUs, summing to 14 min.", "r²SCAN relaxation in a fixed cell, 5 runs (cell with vacuum): from 10 s (12 atoms, 100 k-points, 4 steps) to 3.6 min (96 atoms, 20 k-points, 4 steps) on 16 vCPUs (AMD EPYC), summing to 10 min.", "r²SCAN single point, 2 runs (12 atoms): 27 s (225 k-points, cell with vacuum) and 27 s (900 k-points) on 4 vCPUs (AMD EPYC).", "r²SCAN single point, 6 runs: from 45 s (12 atoms, 1,260 k-points) to 2.7 min (48 atoms, 60 k-points, cell with vacuum) on 16 vCPUs (AMD EPYC), summing to 12 min.", "Together these used 9.6 vCPU-hours.", "These runs were for 5 cuts of its faces together."]}}